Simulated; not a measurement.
{"formula": "LaAuSn", "space_group": "P6_3mc", "property": "phonon-limited electrical resistivity", "method": {"name": "An attempt at harmonic phonons and their coupling to the electrons by linear response in PBEsol, with spin–orbit coupling, and then at the Boltzmann equation, whose result our own script scales to the converged plasma energy", "program": "dft"}, "notes": ["The DFT code relaxed the crystal again in PBEsol, where its volume is 4.4% smaller and its cell's proportions change by 4%. Linear response gave its harmonic phonons and their coupling to the electrons, with spin–orbit coupling, on a mesh that stands for a supercell 14 Å wide. The electrons' smearing of 0.4 eV, with which the phonons were calculated, can hide a weak charge-density wave. For the sums over the Fermi surface, the phonons and their coupling were interpolated onto a much denser mesh.", "The second relaxation has no spin–orbit coupling.", "It's in PBEsol since the DFT code's linear response in r²SCAN doesn't take spin–orbit coupling."], "caution": "Some of these results are doubtful; see the notes after them.", "values": {"resistivity_300K_microohm_cm": null}, "structure": {"cell": {"a": 4.759, "c": 8.074}, "sites": [["La", "2a", 0, 0, 0], ["Au", "2b", "1/3", "2/3", 0.2037], ["Sn", "2b", "1/3", "2/3", 0.7754]], "relaxed_in": "r²SCAN", "starting_structure": "a calculated one from the Materials Project"}, "ground_state": {"method": "r²SCAN", "program": "dft", "energy_above_hull_meV_per_atom": 0, "magnetic_order": "none"}, "notes_on_the_results": {"notes": ["No value is given. It is a semimetal or a poor metal, with a plasma energy of 0.8 eV in PBEsol, whose few carriers depend too much on the functional and the mesh.", "The run's numbers follow all the same. They may be far off.", "By the Boltzmann equation, phonons give a perfect crystal 40.7 μΩ cm at 300 K, as the inverse of its mean conductivity. It is 29.8 in the plane of a and b, and 151 along c.", "Carriers, in PBEsol: a plasma energy of 0.84 eV, 0.15 states per eV per atom at the Fermi level, and a root mean square speed of 0.21 × 10⁶ m/s. The plasma energy is a root mean square over directions. It is 0.945 in the plane of a and b, and 0.567 along c.", "Scattering: λ = 0.15, and λ_tr = 0.12 with each collision counted by how much it turns the current. Half of λ_tr comes from phonons under 11.3 meV. The lifetime, by Drude's formula, is 171 fs.", "In μΩ cm, the resistivity is 1207 λ_tr over the square of the plasma energy in eV, times 0.98 for how fully 300 K excites the phonons, and times 0.20 for the rest: the current favours the states that scatter least, and the bands change within kT of the Fermi level. With only the temperature and the phonons' excitation changed, as in Ziman's formula, it rises by 0.344% per K at 300 K, and falls to 8.5 μΩ cm at 77 K, where that formula errs high. Half of the resistivity at 77 K comes from phonons under 9.3 meV.", "The mean free path, weighted by the current, is 150 nm. A square wire 8 nm wide along the best of three directions at right angles would have 340 μΩ cm, if its walls scatter every electron diffusely. That isn't converged, so it isn't among the values.", "By Drude's formula, the resistivity is scaled from the plasma energy on the Fermi surface's mesh to the converged one. The mean free path isn't scaled, and its change with the mesh isn't given. With an eighth of the points on the mesh for the Fermi surface, the resistivity comes out 38% higher, and changes by up to 39% along single directions, and the wire's differs by 26%. That is usually mostly the coarser mesh's own error, and no error bar. The density of states on the mesh for the Fermi surface is 8% above the converged one, so λ is probably about as much too high. The figure that is given for the states at the Fermi level is the converged one, and not the mesh's. The phonons' own mesh wasn't refined. At q = (0.5, 0, 0) and q = (0.5, 0, 0.5) in the reciprocal axes of the cell that is given, where a distortion would double the primitive cell, the phonons are merely interpolated, so an instability there could be missed.", "The remaining notes are on the crystal's structure and ground state.", "The ground state's bands, in r²SCAN, touch or overlap only slightly, and that functional can close a real gap.", "Spin–orbit coupling takes the ground state's density of states at the Fermi level from 0.11 to 0.08 per eV per atom."], "on_the_method": {"known_error": "In our tests on 16 heavy metals it gave 0.6 to 1.3 times the measured resistivities, and typically 0.85 times. Those runs had passed the checks that this one failed."}}, "run_times": {"this_property": ["PBEsol single point, 2 runs (6 atoms): 8 s (75 k-points) and 20 s (847 k-points) on 4 vCPUs (AMD EPYC).", "PBEsol relaxation (6 atoms, 320 k-points, 7 steps): 26 s on 4 vCPUs (AMD EPYC).", "PBEsol+SOC DFPT electron–phonon coupling with its ground state, Boltzmann resistivity and Eliashberg equations (6 atoms, 144 k-points, 18-point q-mesh, 3,888-point fine k- and q-mesh): 2.9 h on 60 vCPUs (Intel Xeon).", "Together these used 171 vCPU-hours."]}}